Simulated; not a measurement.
{"formula": "Cu0.5Ag0.5AlS2", "space_group": "I-42d", "property": "random alloy", "of": {"alloy": "Cu1-xAgxAlS2", "x": 0.5}, "method": {"name": "r²SCAN on a special quasirandom cell of 128 atoms, at 0 K and without the entropy of mixing; the gap is HSE06's without spin–orbit coupling, self-consistent on one k-point, plus what a dense mesh adds in the end members, and with degenerate band edges averaged", "program": "The DFT code, and icet 4.0 for the arrangement", "known_error": "In our tests on 14 alloys of tetrahedral semiconductors, the gap (with spin–orbit coupling, where that was calculated) was on average 0.2 eV narrower than the measured one (mostly at low temperature); outside the nitrides the bowing was on average 0.1 eV off, and usually too small; and six alloys' interaction parameters lay on average 0.03 eV from those fitted to phase diagrams, usually above."}, "notes": ["The distances are means over each shared site's 4 nearest atoms.", "The formation energy is relative to fcc Ag, fcc Cu, fcc Al and orthorhombic S₈.", "Our list of phases has no other structure of this formula, so none was compared."], "structure": {"cell": {"a": 5.486, "c": 10.491}, "sites": [[{"Cu": 0.5, "Ag": 0.5}, "4a", 0, 0, 0], ["Al", "4b", 0, 0, 0.5], ["S", "8d", 0.2761, 0.25, 0.125]], "relaxed_in": "r²SCAN", "starting_structure": "one between the relaxed CuAlS2 and AgAlS2, both begun in the structure of CuAlS2, which is a measured one from the Crystallography Open Database"}, "values": {"band_gap_eV": 3.0, "band_gap_with_spin_orbit_eV": 2.99, "gap_type": "direct", "valence_top_at": "Γ", "conduction_bottom_at": "Γ", "bowing_at_this_x_eV": 0.66, "end_members_gaps_in_this_structure_eV": {"CuAlS2": 3.16, "AgAlS2": 3.16}, "mixing_energy_meV_per_atom": 13.8, "interaction_parameter_eV_per_shared_site": 0.221, "formation_energy_eV_per_atom": -0.928, "density_g_per_cm3": 3.72, "volume_Å3_per_atom": 19.74, "volume_above_vegards_law_percent": -0.2, "mean_nearest_neighbour_distances_Å": {"Cu–S": 2.34, "Ag–S": 2.53}}, "ground_state": {"method": "r²SCAN", "program": "dft", "energy_above_hull_meV_per_atom": 14}, "notes_on_the_results": {"notes": ["The structure is the supercell's average, in CuAlS2's symmetry, and the atoms lie up to 0.26 Å from its sites. A learned potential took the relaxation's first steps, and DFT finished it."]}, "run_times": {"this_property": ["r²SCAN single point, 7 runs (8 atoms): from 7 s (75 k-points, spin-polarised) to 10 s (245 k-points) on 4 vCPUs (AMD EPYC), summing to 57 s.", "r²SCAN relaxation, 3 runs (8 atoms): from 7 s (36 k-points, 5 steps) to 10 s (75 k-points, 4 steps) on 4 vCPUs (AMD EPYC), summing to 26 s.", "r²SCAN relaxation (128 atoms, 2×2×2 k-mesh, 4 steps): 2.0 min on 16 vCPUs (Intel Xeon).", "r²SCAN single point with band energies, 6 runs (8 atoms): from 6 s (75 k-points, bands at 11 k-points) to 11 s (75 k-points, bands at 61 k-points) on 4 vCPUs (AMD EPYC), summing to 45 s.", "r²SCAN single point with band energies (128 atoms, 1 k-point, bands at 9 k-points): 78 s on 16 vCPUs (AMD EPYC).", "The learned potential PET-MAD, first guess at the structure, which DFT may not use (8 atoms): 14 s on 4 vCPUs (AMD EPYC).", "The learned potential PET-MAD, relaxations of the shaken end members, with the choice of their supercell (128 atoms): 51 s on 4 vCPUs (Intel Xeon).", "HSE06 single point with band energies, 4 runs (8 atoms, bands at 4 k-points): from 13 s (75 k-points) to 21 s (16 k-points) on 16 vCPUs (AMD EPYC), summing to 68 s.", "icet and the learned potential PET-MAD, search for a special quasirandom structure, and its relaxation to start DFT from (128 atoms): 44 s on 4 vCPUs (Intel Xeon).", "r²SCAN+SOC single point with band energies, 2 runs (8 atoms, 16 k-points, bands at 4 k-points): 11 to 13 s each on 4 vCPUs (AMD EPYC).", "HSE06 single point with unfolded bands (128 atoms, 1 k-point, bands at 3 k-points): 25 min on 32 vCPUs (AMD EPYC).", "Together these used 15 vCPU-hours.", "Its runs, timed or not, include those on its pure end members."]}}